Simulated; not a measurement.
{"formula": "Fe3Co", "space_group": "Fm-3m", "property": "dilute substitutional solute", "of": {"solute": "Sn"}, "method": {"name": "r²SCAN supercell, relaxed in a fixed cell and corrected for its strain", "program": "dft", "known_error": "In pure non-magnetic metals, plain r²SCAN missed 22 measured heats of solution by 0.13 eV on average and up to 0.5, 32 changes of volume by 0.6 Å³ and up to 3.8, with transition metals' the worst, and 18 bindings with a vacancy by 0.07 eV and up to 0.2, and all three heats at saturation were 0.3 to 0.7 eV too high; no compound was checked; no magnet was checked in this functional."}, "notes": ["One atom of Sn took the place of one of Co or Fe in a ferromagnetic supercell of 64 atoms that repeats every 9.8 Å, and the atoms were relaxed in the fixed cell. Each of three unlike sites was calculated.", "No site between the atoms was calculated. Each relaxation kept its starting symmetry, so a lower form with less would have been missed. Zero-point motion and the entropy of vibrations are left out.", "An element's sites are numbered in the order in which the structure lists them.", "The remaining notes are on the crystal's structure and ground state.", "r²SCAN puts the magnetic metals Cr, Fe and Co too low in energy beside many of their compounds, so one that has been made can seem unstable, most of all where that element is among its competing phases.", "r²SCAN can give a metal moments that are too large, or that the real one lacks, and can choose the wrong order."], "caution": "The crystal's structure or ground state is in some doubt; see the notes after the results.", "structure": {"cell": {"a": 5.676}, "sites": [["Fe", "4a", 0, 0, 0], ["Fe", "8c", 0.25, 0.25, 0.25], ["Co", "4b", 0.5, 0.5, 0.5]], "relaxed_in": "r²SCAN", "starting_structure": "an ordered model of a disordered alloy, made by putting other elements into a structure from the Materials Project or the Crystallography Open Database and relaxing it with the learned potential PET-OMat"}, "values": {"replaces": "Co", "heat_of_solution_from_its_element_eV": 0.77, "chemical_potential_of_the_replaced_atom_for_that_heat_from_its_element_eV": -0.46, "heat_of_solution_at_saturation_eV": 0.77, "change_of_volume_Å3_per_solute_atom": 8.9}, "ground_state": {"method": "r²SCAN", "program": "dft", "energy_above_hull_meV_per_atom": 17, "magnetic_order": "ferromagnetic"}, "notes_on_the_results": {"notes": ["Its heat of solution on Co is 0.77 eV, counted from grey Sn (space group Fd-3m). That is for the growth of the host that favours the solute most, with a chemical potential, counted from the element at 0 K, of −0.46 eV for Co, in equilibrium with solid Fe₄Co from Alexandria. It would be 1.11 eV on Fe1 and 1.12 eV on Fe2, in the growth that favours each. None of the compounds of Sn that were calculated would form first in that growth, so the heat at saturation is the same. The higher that is, the less dissolves. r²SCAN puts grey tin about 0.1 eV too low beside the metal, which raises a heat that is counted from it.", "Relaxing moves the nearest atoms: 14 Fe by between 0.01 Å inwards and 0.10 Å outwards. By the cell's stress and the host's bulk modulus, each atom of Sn would swell the crystal by 8.9 Å³, or 78% of a mean atom's volume. For the fixed cell's strain, 0.04 eV has been taken off its energy there. For so large a misfit, larger cells changed the heats by up to 0.2 eV in our tests. The Sn has next to no moment. It changes the crystal's net moment by −3.04 μB.", "The remaining notes are on the crystal's structure and ground state.", "Another structure of this formula, one from the Materials Project in space group P4/mmm, lies 11 meV per atom below the crystal."]}, "run_times": {"this_property": ["Choice of a supercell: 3 s on 16 vCPUs (AMD EPYC).", "r²SCAN single point, 3 runs (4 atoms, 3,456 k-points, spin-polarised): 10 to 12 s each on 4 vCPUs, summing to 33 s.", "r²SCAN single point, 3 runs (64 atoms, 6×6×6 k-mesh, spin-polarised): 2.1 to 3.8 min each on 16 vCPUs (AMD EPYC), summing to 8.2 min.", "r²SCAN relaxation in a fixed cell, 6 runs (64 atoms, 3×3×3 k-mesh, spin-polarised): from 39 s (4 steps) to 3.7 min (5 steps) on 16 vCPUs, summing to 8.4 min.", "Together these used 4.5 vCPU-hours.", "Its runs, timed or not, include those on the perfect crystal, but not any shared ones behind its elements' energies and its competing phases."]}}